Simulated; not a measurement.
{"formula": "MoSeS", "space_group": "R3m", "property": "electric field gradients and quadrupole couplings", "method": {"name": "r²SCAN+rVV10", "program": "dft", "known_error": "In our tests on 74 crystals, 83 quadrupole couplings of various elements lay typically 10% from the measured ones, and within 25% four times in five, though small ones can be far off."}, "notes": ["The gradients are for atoms at rest. Vzz is the tensor's principal value of largest size. A coupling is the size of eQVzz/h, for the isotope's tabulated quadrupole moment Q (Stone, IAEA, INDC(NDS)-0833, 2021)."], "caution": "The crystal's structure or ground state is in some doubt; see the notes after the results.", "structure": {"cell": {"a": 3.24, "c": 19.014}, "sites": [["Mo", "3a", 0, 0, 0], ["Se", "3a", 0, 0, 0.4223], ["S", "3a", 0, 0, 0.2534]], "relaxed_in": "r²SCAN+rVV10", "starting_structure": "a calculated one from the Open Quantum Materials Database"}, "values": {"sites": {"Mo": {"Vzz_1e21_V_per_m2": -7.12, "asymmetry": 0.0, "isotope": "95Mo", "quadrupole_coupling_size_MHz": 3.79, "highest_NQR_line_MHz": 1.14}, "Se": {"Vzz_1e21_V_per_m2": -10.7, "asymmetry": 0.0}, "S": {"Vzz_1e21_V_per_m2": -5.35, "asymmetry": 0.0, "Vzz_axis": "along c", "isotope": "33S", "quadrupole_coupling_size_MHz": 8.97, "highest_NQR_line_MHz": 4.48}}}, "ground_state": {"method": "r²SCAN+rVV10", "program": "dft", "energy_above_hull_meV_per_atom": 7, "magnetic_order": "none"}, "notes_on_the_results": {"notes": ["By Löwdin's projections, S's p orbital along the axis of Vzz holds 1.56 electrons, and the two across it 1.40 each on average. These counts move charge from anions to cations, so they compare only between sites with like neighbours, and to about 0.03 electron. In our tests an imbalance of under 0.2 electron followed the gradient poorly.", "The remaining notes are on the crystal's structure and ground state.", "At its size, the gap in r²SCAN+rVV10 is typically 20 to 40% too narrow, by our tests, and can be under half the real one."]}, "run_times": {"this_property": ["r²SCAN+rVV10 single point with electric field gradients (3 atoms, 722 k-points): 9 s on 4 vCPUs (Intel Xeon).", "r²SCAN+rVV10 single point (3 atoms, 722 k-points): 10 s on 4 vCPUs (Intel Xeon).", "Together these used 76 vCPU-seconds."]}}